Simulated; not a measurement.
{"material": "amorphous SiO₂/largely crystalline HfO₂ with an oxide layer of 75% Zr and 25% Sc", "family": "dipole layers between amorphous silica and largely crystalline hafnia", "design": {"dopant": "Zr", "codopant": "Sc", "share": 25}, "added_cations_1e14_per_cm2": {"Sc": 1.81, "Zr": 5.44}, "method": "Learned potentials made this structure. NEP89 quenched the two films, and PET-MAD relaxed them, and then, with every mass set to 25 u, melted the middle of the stack at 5000 K, held it at 3200 K for 4.5 ps, cooled it to 1400 K in 9 ps and then to 100 K, and relaxed it. r²SCAN at 500 eV (PAW, Γ point, dipole correction) then relaxed it for up to 12 steps, towards 0.12 eV/Å. Atoms tagged 0 stayed where the potentials put them, and those tagged 2 moved as one body. The undoped stacks' and crystalline oxides' values were calculated beforehand in the DFT code, with the same PAW files. A threshold shift is the vacuum step of a blank, which is the same stack with a layer of HfO₂, less this stack's.", "check_against_measurements": "This method missed its check: for six elements, differences between mean shifts were 0.32 V off, where 0.25 was allowed and predicting no change gives 0.44. That supports a large change's direction, and not its size. The other quantities are unchecked. Measured with Sc alone, in other stacks: −0.05 V for a whole film of its oxide, with fixed charge taken out (Adachi et al., ECS Transactions 11(4), 157, 2007). No measured shift was compared for Zr.", "limits": "There is no silicon channel, gate metal or fixed charge, and the layer was put at the interface by hand. The potentials have no explicit long-range electrostatics. PET-MAD's energies favour large dipoles more than r²SCAN's do, so it probably exaggerates differences between layers. The slab's free faces can set its gap. The melt's height is fixed by an assumed volume for each oxide, which the added thickness mostly repeats.", "note": "This is one small glass. Its step scatters from glass to glass by 0.6 to 1.2 V, depending on the layer, so only the mean of many is a prediction. A state's shares are as the DFT code divides it among the atoms, and another division would give other shares.", "zero_of_the_shifts": "The blank only adds HfO₂ to HfO₂, which should shift nothing, yet its vacuum step lies 0.26 ± 0.05 V from that of the stack with no layer, for an unknown cause. So the zero of these shifts is unsure by about that much, and those from the blank were mostly more negative than the measured ones. This layer's mean shift is negative from the blank and positive from the stack with no layer, so the calculation doesn't show which way it moves a threshold.", "threshold_shift_of_all_cells_V": {"mean": -0.095, "standard_error": 0.066, "cells": 127, "mean_from_the_stack_with_no_layer": 0.167}, "r2SCAN": {"vacuum_step_hafnia_less_silica_eV": -1.672, "slab_gap_eV": 4.24, "highest_filled_state_shares": {"O": 0.95, "Si": 0.0, "Hf": 0.04, "Zr": 0.0, "Sc": 0.0}, "lowest_empty_state_shares": {"O": 0.34, "Si": 0.0, "Hf": 0.25, "Zr": 0.38, "Sc": 0.03}, "threshold_shift_V": 0.032, "largest_force_left_eV_per_angstrom": 0.285, "dopants": {"Sc": {"effective_coordination_number": 4.96, "oxygen_bond_angstrom": 2.067, "share_of_its_oxygens_on_Si": 0.18, "share_of_its_oxygens_on_Hf": 0.82}, "Zr": {"effective_coordination_number": 4.97, "oxygen_bond_angstrom": 2.071, "share_of_its_oxygens_on_Si": 0.3, "share_of_its_oxygens_on_Hf": 0.67}}, "Si_O_Si_bridges": 41, "oxygens_on_one_Si": 14, "O_O_bonds": 0}, "HSE06_on_that_structure": {"vacuum_step_hafnia_less_silica_eV": -1.765, "slab_gap_eV": 5.381}, "structure_from_the_learned_potentials": {"cell_angstrom": [10.5, 10.5, 29.0], "elements": "O O Si O Si O Si O O O O Si O Si O O Si O O O O O O Si O O O O Si O O O Si Si Si O O Si O O Si O Si O O Si Si O O Si O Si Si O Si Si O O O O O O O O O O O Si O O Si Si O O Hf Hf O O O Hf Hf O O O O Hf Hf O Hf O Hf Hf O O O O O O O Hf Hf O O O O O O O O O Hf Hf O O O Hf Hf O O Hf O Hf O O O O Hf O Hf Hf O Hf Hf O O O O O Hf O Hf O O O O Zr O O O O Sc Zr O O O Zr O O Zr Sc O O O O Zr O Zr", "tags": "00001100111011010101000000110000100001011011001110101111010001100100101011122122111212212221211121221111211112211212122221222111222112221212122111111111111111111111111", "positions_angstrom": [[2.664, 7.051, 7.526], [5.564, 3.476, 7.998], [6.219, 0.589, 7.028], [2.446, 10.055, 8.938], [8.588, 4.987, 16.489], [6.533, 0.5, 10.57], [6.163, 3.412, 6.497], [1.375, 8.033, 5.494], [8.576, 9.668, 11.502], [6.672, 6.462, 10.136], [0.041, 7.614, 12.216], [8.824, 4.387, 7.315], [4.841, 6.878, 12.428], [5.806, 3.246, 11.48], [7.292, 1.156, 8.14], [0.78, 5.43, 10.981], [5.41, 6.345, 6.004], [4.143, 7.092, 9.884], [6.736, 7.254, 5.694], [0.283, 9.98, 10.208], [0.376, 8.959, 7.745], [8.032, 5.595, 7.995], [9.531, 3.603, 8.556], [0.558, 3.048, 8.578], [3.46, 4.846, 8.576], [6.916, 9.828, 6.293], [8.891, 5.135, 14.917], [6.974, 2.917, 10.36], [0.179, 8.973, 6.147], [4.008, 6.889, 5.31], [3.392, 2.081, 8.598], [5.607, 4.732, 5.68], [0.586, 3.896, 11.46], [7.649, 8.38, 6.485], [3.836, 6.4, 8.453], [9.908, 4.815, 6.175], [5.872, 1.86, 6.031], [9.725, 0.273, 11.074], [5.21, 6.528, 7.602], [1.292, 7.701, 9.853], [7.189, 9.328, 14.543], [7.77, 8.082, 8.096], [5.405, 7.184, 10.923], [9.266, 6.892, 9.97], [9.162, 8.438, 5.848], [3.307, 0.58, 7.975], [7.905, 6.777, 9.097], [10.437, 0.967, 12.316], [9.562, 3.759, 12.051], [0.934, 4.253, 6.069], [1.527, 3.385, 12.658], [4.21, 3.451, 8.862], [7.456, 1.527, 9.714], [6.592, 4.306, 12.464], [1.128, 9.152, 9.151], [6.969, 9.838, 11.57], [0.987, 2.714, 5.448], [4.509, 9.861, 14.597], [1.383, 4.032, 7.599], [1.86, 5.415, 5.436], [4.829, 0.07, 7.724], [0.973, 3.009, 10.125], [9.003, 1.333, 10.097], [2.594, 0.757, 6.52], [7.766, 3.491, 6.516], [4.568, 3.588, 10.469], [0.278, 0.039, 5.64], [2.464, 6.873, 5.906], [6.008, 8.668, 11.104], [0.528, 1.597, 7.829], [0.192, 6.913, 10.765], [1.073, 1.298, 6.299], [7.547, 3.58, 19.376], [2.073, 9.275, 17.066], [8.828, 5.229, 19.602], [2.439, 8.662, 23.27], [0.968, 8.665, 21.876], [10.098, 2.435, 15.056], [8.939, 8.673, 21.669], [2.441, 1.66, 23.269], [8.842, 8.62, 19.621], [10.075, 10.483, 19.911], [2.498, 7.123, 18.961], [1.293, 10.413, 23.69], [1.926, 1.712, 17.964], [2.44, 5.158, 23.267], [10.357, 3.411, 22.154], [2.294, 3.468, 19.803], [7.694, 5.164, 23.254], [3.738, 6.911, 23.639], [5.103, 6.912, 22.164], [3.378, 1.636, 19.533], [3.737, 10.411, 23.645], [4.777, 3.376, 19.812], [5.184, 5.151, 17.978], [4.815, 6.854, 19.997], [8.94, 1.662, 21.672], [9.626, 10.374, 16.621], [0.972, 5.161, 21.871], [5.101, 10.412, 22.166], [3.582, 5.114, 19.391], [6.328, 8.002, 14.864], [7.56, 10.451, 19.875], [2.915, 1.479, 14.529], [3.685, 8.666, 21.684], [2.166, 4.998, 17.726], [9.999, 6.851, 20.1], [4.794, 1.423, 18.111], [0.798, 10.32, 14.461], [6.215, 8.663, 21.87], [5.104, 3.411, 22.163], [8.556, 1.561, 16.063], [10.095, 3.505, 20.012], [6.217, 1.66, 21.877], [7.329, 1.47, 17.866], [10.358, 6.912, 22.152], [3.518, 8.713, 19.601], [8.99, 6.916, 23.622], [6.547, 10.41, 23.688], [7.692, 8.664, 23.255], [8.943, 5.164, 21.669], [1.012, 1.817, 13.782], [1.293, 3.412, 23.69], [8.988, 10.415, 23.632], [3.689, 1.659, 21.683], [2.294, 10.3, 19.588], [0.343, 8.45, 13.947], [8.757, 8.827, 14.526], [7.695, 1.661, 23.259], [10.355, 10.415, 22.157], [3.737, 3.408, 23.639], [6.163, 10.36, 18.448], [8.609, 1.788, 19.552], [6.217, 5.164, 21.869], [6.548, 3.416, 23.685], [1.296, 6.91, 23.685], [7.518, 8.739, 17.959], [8.988, 3.414, 23.625], [0.635, 10.488, 18.105], [3.689, 5.158, 21.683], [5.948, 3.156, 17.784], [0.971, 1.663, 21.874], [6.549, 6.914, 23.683], [7.501, 6.823, 19.697], [5.333, 2.654, 15.921], [5.301, 1.403, 14.4], [4.854, 10.391, 20.073], [2.383, 8.362, 14.037], [9.788, 4.871, 17.673], [5.265, 2.136, 12.564], [9.08, 8.374, 16.557], [0.912, 3.462, 18.321], [10.259, 8.512, 18.2], [0.294, 7.41, 15.724], [3.62, 6.964, 15.91], [4.394, 7.802, 14.197], [7.728, 3.614, 16.658], [9.892, 1.924, 17.978], [8.238, 3.832, 13.484], [2.64, 10.122, 15.236], [7.534, 2.149, 14.303], [7.805, 6.315, 17.042], [6.704, 10.107, 13.17], [7.004, 0.026, 15.665], [1.975, 7.133, 16.952], [4.942, 8.683, 18.107], [6.142, 6.984, 18.24]]}, "structure_after_r2SCAN": {"cell_angstrom": [10.5, 10.5, 29.0], "elements": "O O Si O Si O Si O O O O Si O Si O O Si O O O O O O Si O O O O Si O O O Si Si Si O O Si O O Si O Si O O Si Si O O Si O Si Si O Si Si O O O O O O O O O O O Si O O Si Si O O Hf Hf O O O Hf Hf O O O O Hf Hf O Hf O Hf Hf O O O O O O O Hf Hf O O O O O O O O O Hf Hf O O O Hf Hf O O Hf O Hf O O O O Hf O Hf Hf O Hf Hf O O O O O Hf O Hf O O O O Zr O O O O Sc Zr O O O Zr O O Zr Sc O O O O Zr O Zr", "tags": "00001100111011010101000000110000100001011011001110101111010001100100101011122122111212212221211121221111211112211212122221222111222112221212122111111111111111111111111", "positions_angstrom": [[2.664, 7.051, 7.526], [5.564, 3.476, 7.998], [6.219, 0.589, 7.028], [2.446, 10.055, 8.938], [8.561, 4.731, 16.133], [6.53, 0.512, 10.501], [6.163, 3.412, 6.497], [1.375, 8.033, 5.494], [8.564, 9.704, 11.494], [6.71, 6.354, 10.101], [0.13, 7.544, 12.134], [8.824, 4.387, 7.315], [4.946, 6.883, 12.342], [5.737, 3.19, 11.421], [7.292, 1.156, 8.14], [0.905, 5.41, 10.872], [5.41, 6.345, 6.004], [4.142, 7.074, 9.879], [6.736, 7.254, 5.694], [0.282, 9.97, 10.226], [0.376, 8.959, 7.745], [8.032, 5.595, 7.995], [9.531, 3.603, 8.556], [0.558, 3.048, 8.578], [3.46, 4.846, 8.576], [6.916, 9.828, 6.293], [8.826, 5.039, 14.588], [6.969, 2.926, 10.354], [0.179, 8.973, 6.147], [4.008, 6.889, 5.31], [3.392, 2.081, 8.598], [5.607, 4.732, 5.68], [0.629, 3.899, 11.393], [7.649, 8.38, 6.485], [3.836, 6.4, 8.453], [9.908, 4.815, 6.175], [5.872, 1.86, 6.031], [9.725, 0.295, 11.068], [5.21, 6.528, 7.602], [1.329, 7.709, 9.804], [7.12, 9.2, 14.312], [7.77, 8.082, 8.096], [5.463, 7.141, 10.824], [9.298, 6.872, 9.947], [9.162, 8.438, 5.848], [3.307, 0.58, 7.975], [7.929, 6.769, 9.08], [10.435, 1.009, 12.301], [9.554, 3.844, 11.803], [0.934, 4.253, 6.069], [1.478, 3.403, 12.672], [4.21, 3.451, 8.862], [7.469, 1.547, 9.69], [6.403, 4.289, 12.414], [1.125, 9.169, 9.142], [6.953, 9.787, 11.41], [0.987, 2.714, 5.448], [4.398, 9.613, 14.556], [1.383, 4.032, 7.599], [1.86, 5.415, 5.436], [4.829, 0.07, 7.724], [1.03, 2.966, 10.105], [9.011, 1.353, 10.086], [2.594, 0.757, 6.52], [7.766, 3.491, 6.516], [4.507, 3.571, 10.46], [0.278, 0.039, 5.64], [2.464, 6.873, 5.906], [6.094, 8.62, 10.787], [0.528, 1.597, 7.829], [0.255, 6.867, 10.675], [1.073, 1.298, 6.299], [7.363, 3.338, 18.945], [2.08, 8.857, 17.014], [8.667, 5.0, 19.09], [2.209, 8.387, 22.778], [0.738, 8.39, 21.384], [10.47, 2.324, 15.285], [8.709, 8.398, 21.177], [2.211, 1.385, 22.777], [8.544, 8.339, 19.186], [9.838, 10.21, 19.523], [2.332, 6.717, 18.478], [1.063, 10.138, 23.199], [1.817, 1.275, 17.377], [2.21, 4.883, 22.775], [10.127, 3.136, 21.662], [2.116, 3.145, 19.174], [7.464, 4.888, 22.762], [3.508, 6.636, 23.148], [4.873, 6.637, 21.672], [3.222, 1.338, 19.027], [3.507, 10.136, 23.153], [4.602, 3.051, 19.366], [5.057, 4.838, 17.585], [4.595, 6.602, 19.497], [8.71, 1.387, 21.18], [9.543, 10.07, 16.218], [0.742, 4.886, 21.379], [4.871, 10.137, 21.675], [3.391, 4.822, 18.883], [6.357, 7.853, 14.796], [7.334, 10.166, 19.416], [3.013, 1.319, 14.39], [3.455, 8.391, 21.192], [2.093, 4.665, 17.114], [9.8, 6.572, 19.618], [4.64, 1.171, 17.555], [0.935, 10.199, 14.291], [5.985, 8.388, 21.379], [4.874, 3.136, 21.672], [8.597, 1.362, 15.759], [9.917, 3.245, 19.509], [5.987, 1.385, 21.385], [7.216, 1.24, 17.463], [10.128, 6.637, 21.661], [3.236, 8.462, 19.013], [8.76, 6.64, 23.13], [6.317, 10.135, 23.197], [7.462, 8.388, 22.764], [8.713, 4.889, 21.177], [1.103, 1.76, 13.755], [1.063, 3.137, 23.199], [8.758, 10.14, 23.14], [3.459, 1.384, 21.191], [2.051, 10.088, 19.286], [0.304, 8.36, 13.856], [8.685, 8.717, 14.198], [7.465, 1.386, 22.768], [10.125, 10.14, 21.665], [3.507, 3.133, 23.148], [5.998, 10.105, 17.949], [8.424, 1.556, 19.142], [5.987, 4.888, 21.378], [6.318, 3.141, 23.193], [1.066, 6.634, 23.193], [7.303, 8.455, 17.49], [8.758, 3.139, 23.133], [0.437, 10.16, 17.817], [3.459, 4.883, 21.192], [5.856, 2.913, 17.407], [0.741, 1.388, 21.383], [6.319, 6.639, 23.192], [7.263, 6.59, 19.294], [5.419, 2.554, 15.472], [5.081, 1.171, 14.179], [4.621, 10.134, 19.542], [2.31, 7.993, 14.35], [9.789, 4.595, 17.232], [5.255, 1.983, 12.405], [8.9, 8.054, 16.208], [0.772, 3.097, 17.657], [10.011, 8.271, 17.844], [0.126, 7.153, 15.469], [3.88, 6.542, 15.789], [4.414, 7.587, 14.159], [7.736, 3.349, 16.264], [9.77, 1.561, 17.658], [8.172, 3.765, 13.163], [2.621, 9.967, 15.306], [8.059, 1.95, 13.893], [7.764, 5.944, 16.878], [6.479, 9.908, 12.975], [6.894, -0.061, 15.362], [1.983, 6.728, 16.424], [4.761, 8.448, 17.635], [5.906, 6.718, 17.804]]}, "run_times": ["melt and quench of 2 cells with the learned potential PET-MAD, 64 runs (167 atoms): 2,352 to 5,204 s each on 4 vCPUs (AMD EPYC, Intel Xeon).", "r²SCAN relaxation, 128 runs (167 atoms): 99 to 1,208 s each on 16 vCPUs (AMD EPYC, Intel Xeon).", "HSE06 single point, 4 runs (167 atoms): 460 to 646 s each on 16 vCPUs (AMD EPYC)."]}